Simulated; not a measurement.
{"formula": "Hg2InBr", "space_group": "Cmcm", "property": "optical response and colour of a metal", "method": {"name": "r²SCAN+rVV10", "program": "dft", "known_error": "In our tests on 21 metals, its reflectance near 633 nm missed the measured one by 4 percentage points in the median, but by 19 to 28 in copper, TiN and AuAl₂, and in an earlier test by 38 in VN."}, "notes": ["The spectrum is that of independent particles, without local fields or spin–orbit coupling. The free electrons' damping isn't calculated, but taken as 0.1 eV. The transitions between bands are smeared by 0.1 eV, and their lifetimes, which would smooth peaks and dips, are left out.", "A reflectance is a flat surface's at normal incidence, and the colour is that of its mirror reflection in daylight. They and ε are means over polarisations. The film is free-standing and has that mean ε, and the sunlight is AM1.5G. The sphere is far smaller than the wavelength, and a value for a range is a mean over photon energy.", "The lowest plasmon is taken as the first energy at which ε₁ rises through zero with an ε₂ under 2, or under 5 if that zero is sharp. The strongest peak of energy loss can lie far higher."], "values": {"unscreened_plasma_energy_of_free_electrons_eV": 2.69, "least_unscreened_plasma_energy_over_polarisations_eV": 1.21, "polarisation_of_plasmon_and_onset": "along a", "lowest_plasmon_eV": 0.91, "interband_onset_eV": null, "width_of_clear_window_above_plasmon_eV": 0.46, "reflectance_percent": {"450 nm": 57, "550 nm": 57, "633 nm": 49, "650 nm": 47}, "permittivity_at_633_nm": {"ε1": 29, "ε2": 12}, "interband_ε2": {"0.5 eV": 7.9, "0.75 eV": 1.7, "1 eV": 0.47, "1.25 eV": 0.15, "1.5 eV": 1.3, "2 eV": 15, "3 eV": 17, "5 eV": 4.3}, "colour_CIELAB": {"L*": 79, "a*": -3, "b*": -2, "C*": 3}, "sunlight_absorbed_by_an_opaque_piece_percent": 56, "daylight_through_a_10_nm_film_percent": 15, "width_of_hyperbolic_range_eV": 0.29, "absorption_of_a_small_sphere_in_water_um2_per_um3": {"400 to 700 nm": 9.4, "700 to 1350 nm": 0.99}, "mean_interband_ε2_from_800_to_2500_nm": 1.5}, "structure": {"cell": {"a": 4.527, "b": 23.018, "c": 4.341}, "sites": [["Hg", "4c", 0, 0.0574, 0.25], ["Hg", "4c", 0, 0.4416, 0.25], ["In", "4c", 0, 0.8303, 0.25], ["Br", "4c", 0, 0.6996, 0.25]], "relaxed_in": "r²SCAN+rVV10", "starting_structure": "a calculated one from the Alexandria database"}, "ground_state": {"method": "r²SCAN+rVV10", "program": "dft", "energy_above_hull_meV_per_atom": 21, "magnetic_order": "none"}, "notes_on_the_results": {"notes": ["The free electrons' plasma energy is 2.69 eV (3.3 along a, 1.2 along b and 3.1 along c). The plasmon is given for light polarised along a, where the crystal conducts best. With the transitions between bands, the lowest plasmon lies at 0.91 eV, where that polarisation's ε₁ rises through zero and ε₂, with the free electrons' part, is 2.1. With such a loss a zero counts only if its width is under a fifth of its energy, and this one's width is 0.11 eV, which depends on the assumed damping. By axis, the lowest plasmons are: 0.91 eV along a, none under 8 eV (a zero at 0.34 eV is too damped) along b and 0.87 eV along c.", "Up to 8 eV, the mean ε₂ of the transitions between bands has a local peak of 31 at 2.3 eV. For light polarised along a, the ε₂ of the transitions between bands is already over 1 at 0.3 eV, the lowest energy that is looked at, so no onset is given. But it falls under 1 higher up. Counting only energies below 5 eV, it stays there longest from 0.85 eV, and that stretch ends at 1.37 eV. It stays under 1 from the plasmon up to 1.37 eV, which is a clear window of 0.46 eV.", "At 633 nm, depending on the polarisation, it reflects 48% along a, 48% along b and 51% along c, a contrast of 2 points by the unrounded values.", "Between 0.5 and 5 eV, a small sphere of it in water absorbs with its most prominent peak at 0.82 eV, where its cross-section for each volume is 18 μm² per μm³ and ε is −3.8 + 3.0i for the polarisation that absorbs most. By 5 eV that cross-section has risen further, to 121. The sphere's plasmon needs ε₁ near −3.5 and a small ε₂.", "From 0.55 eV to 0.84 eV the crystal is hyperbolic: ε₁ is negative for one polarisation and positive for another, and in both larger in size than ε₂. The loss matters least at 0.65 eV, where ε is −15 + 6.9i along a, 7.0 + 3.0i along b and −12 + 6.6i along c. Its lower end is set by the positive ε₁, and just beyond it ε is 5.1 + 5.3i along b. Its upper end is set by the negative ε₁, and just beyond it ε is −2.4 + 2.7i along a."]}, "run_times": {"this_property": ["r²SCAN+rVV10 single point with independent-particle optics (8 atoms, 288 k-points, 144-point k-mesh for the optics, 124 bands, k·p interpolation between the k-points): 66 s on 4 vCPUs (AMD EPYC)."]}}